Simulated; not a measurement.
{"formula": "Ni", "space_group": "Fm-3m", "property": "relaxed structure and ground state", "method": {"name": "OFR2", "program": "VASP 6.6.1", "in_general": "The crystal is relaxed with density functional theory in VASP, a plane-wave PAW code, using OFR2, a meta-GGA functional that takes the density's Laplacian in place of the orbitals' kinetic energy, with spin. DFT starts from a learned potential's guess (PET-MAD or PET-OMat) where that lies near the starting structure, and from the starting structure too where the guess goes far. A few collinear magnetic orders are tried wherever a moment survives, and the relaxation keeps the starting symmetry unless such an order lowers it. All this is at 0 K, for perfectly ordered crystals, without zero-point energy, spin–orbit coupling, a Hubbard U or long-range dispersion forces. VASP gives the energies, forces and stresses, and our own optimiser moves the atoms and the cell, with the stress corrected for the finite cutoff. In our tests 14 of 17 magnets with up to four atoms gave a result, for 4 to 38 core-hours each, and most larger ones hadn't after three hours on 16 CPUs. Its stress missed its energy's slope by enough to move the volumes of elemental H, Mn and Fe by 4 to 5%, and its forces on Zr were noisy by up to 0.08 eV/Å. Two elements that it doesn't take here converged in it to energies that seem too low by over 0.1 eV per atom, and a compound could do the same."}, "values": {"volume_Å3_per_atom": 10.41, "density_g_per_cm3": 9.37, "formation_energy_eV_per_atom": 0.0, "band_gap_eV": 0.0, "magnetic_order": "ferromagnetic", "net_spin_moment_μB_per_formula_unit": 0.66, "largest_atomic_spin_moment_μB": 0.71}, "structure": {"cell": {"a": 3.466}, "sites": [["Ni", "4a", 0, 0, 0]], "relaxed_in": "OFR2", "starting_structure": "a measured one from the Crystallography Open Database", "before_relaxation": {"space_group": "Fm-3m", "cell": {"a": 3.524}, "sites": [["Ni", "4a", 0, 0, 0]]}}, "measured": ["Measured at 293 K: a = 3.524 Å (Suh et al., Journal of Materials Science, 1988; COD 9013024). The relaxed volume is 4.9% smaller."], "notes_on_the_results": {"notes": ["Relaxed Ni: space group Fm-3m, 1 atom in the primitive cell, 10.41 Å³ per atom, 9.37 g/cm³", "Neighbours: Ni has 12 Ni at 2.45 Å [cuboctahedron].", "Formation energy: 0.000 eV per atom, from ferromagnetic fcc Ni (space group Fm-3m).", "Magnetism: ferromagnetic, with a net moment of 0.66 μB per formula unit (μ₀M = 0.739 T). The moments within atomic spheres, whose radii are about 0.4 of each atom's shortest bond and so grow with it, are Ni 0.71 μB.", "This is the lowest state found from eight collinear starts. On the structure relaxed from parallel spins, rougher runs with fewer k-points give the states these energies in meV per Ni, by the share of Ni–Ni pairs that are opposed: parallel, 0; 1/4 at 2.45 Å and half at 3.46 Å (0.5 μB on Ni), +49; half at 2.45 Å and all at 3.46 Å (0.3 μB on Ni), +63; 1/3 at 2.45 Å and 1/3 at 3.46 Å (0.4 μB on Ni), +65. With each relaxed and with the full k-points, the best other state of short period lies 63 meV per Ni higher. An order that turns over less often, as with two layers up and two down, or unevenly, as with one spin in four, lies closer to parallel spins, at +49 meV per Ni in the rougher runs, but isn't counted as the best other state. The list leaves out further states, from +70 up.", "Band gap (OFR2): none, so it is a metal. The density of states at the Fermi level, averaged over about 0.1 eV, is 1.39 per eV per atom. Its spin polarisation is 77%, in favour of the minority spin."]}, "run_times": {"this_calculation": ["VASP, OFR2 single point, 10 runs (light settings): from 18 s (1 atom, 15×15×15 k-mesh) to 6.2 min (4 atoms, 1,024 k-points, spin-polarised) on 4 vCPUs (AMD EPYC), summing to 19 min.", "The learned potential PET-OMat, finite-difference Hessian to precondition DFT's relaxation, 4 runs: from 9 s (2 atoms) to 14 s (1 atom) on 4 vCPUs, summing to 43 s.", "VASP, OFR2 relaxation (1 atom, 16×16×16 k-mesh, spin-polarised, 2 steps): 80 s on 4 vCPUs (AMD EPYC).", "VASP, OFR2 relaxation, 3 runs (spin-polarised, 3 steps): from 96 s (1 atom, 22×22×22 k-mesh) to 4.0 min (2 atoms, 5,324 k-points) on 16 vCPUs (AMD EPYC), summing to 7.2 min.", "VASP, OFR2 single point with band energies (1 atom, 22×22×22 k-mesh, bands at 298 k-points, spin-polarised): 2.1 min on 4 vCPUs (AMD EPYC).", "Together these used 3.5 vCPU-hours."]}}